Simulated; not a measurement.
{"material": "amorphous SiO₂/largely crystalline HfO₂ with an oxide layer of 50% B and 50% P", "family": "dipole layers between amorphous silica and largely crystalline hafnia", "design": {"dopant": "P", "codopant": "B", "share": 50}, "added_cations_1e14_per_cm2": {"B": 3.63, "P": 3.63}, "method": "Learned potentials made this structure. NEP89 quenched the two films, and PET-MAD relaxed them, and then, with every mass set to 25 u, melted the middle of the stack at 5000 K, held it at 3200 K for 4.5 ps, cooled it to 1400 K in 9 ps and then to 100 K, and relaxed it. r²SCAN at 500 eV (PAW, Γ point, dipole correction) then relaxed it for up to 12 steps, towards 0.12 eV/Å. Atoms tagged 0 stayed where the potentials put them, and those tagged 2 moved as one body. The undoped stacks' and crystalline oxides' values were calculated beforehand in the DFT code, with the same PAW files. A threshold shift is the vacuum step of a blank, which is the same stack with a layer of HfO₂, less this stack's. In trials with P alone, no chain of bonds joined the silica to the hafnia in 3 of 16 cells. The shift of such a cell is that of two separate faces with the oxide between them, and not of a bonded gate stack.", "check_against_measurements": "This method missed its check: for six elements, differences between mean shifts were 0.32 V off, where 0.25 was allowed and predicting no change gives 0.44. That supports a large change's direction, and not its size. The other quantities are unchecked. No measured shift was compared for B. No measured shift was compared for P.", "limits": "There is no silicon channel, gate metal or fixed charge, and the layer was put at the interface by hand. The potentials have no explicit long-range electrostatics. PET-MAD's energies favour large dipoles more than r²SCAN's do, so it probably exaggerates differences between layers. The slab's free faces can set its gap. The melt's height is fixed by an assumed volume for each oxide, which the added thickness mostly repeats.", "note": "This is one small glass. Its step scatters from glass to glass by 0.6 to 1.2 V, depending on the layer, so only the mean of many is a prediction. A state's shares are as the DFT code divides it among the atoms, and another division would give other shares.", "zero_of_the_shifts": "The blank only adds HfO₂ to HfO₂, which should shift nothing, yet its vacuum step lies 0.26 ± 0.05 V from that of the stack with no layer, for an unknown cause. So the zero of these shifts is unsure by about that much, and those from the blank were mostly more negative than the measured ones.", "threshold_shift_of_all_cells_V": {"mean": -0.343, "standard_error": 0.113, "cells": 126, "mean_from_the_stack_with_no_layer": -0.078}, "r2SCAN": {"vacuum_step_hafnia_less_silica_eV": -1.817, "slab_gap_eV": 3.06, "highest_filled_state_shares": {"O": 0.95, "Si": 0.01, "Hf": 0.01, "P": 0.02, "B": 0.01}, "lowest_empty_state_shares": {"O": 0.41, "Si": 0.0, "Hf": 0.59, "P": 0.0, "B": 0.0}, "threshold_shift_V": -0.079, "largest_force_left_eV_per_angstrom": 0.11, "dopants": {"B": {"effective_coordination_number": 2.95, "oxygen_bond_angstrom": 1.375, "share_of_its_oxygens_on_Si": 0.33, "share_of_its_oxygens_on_Hf": 0.5}, "P": {"effective_coordination_number": 3.89, "oxygen_bond_angstrom": 1.533, "share_of_its_oxygens_on_Si": 0.5, "share_of_its_oxygens_on_Hf": 0.25}}, "Si_O_Si_bridges": 39, "oxygens_on_one_Si": 18, "O_O_bonds": 0}, "structure_from_the_learned_potentials": {"cell_angstrom": [10.5, 10.5, 30.0], "elements": "O O O O Si Si O Si Si Si Si O O Si O O O O Si O O O Si O O O Si Si O Si Si Si Si O O O O Si O O O Si O Si O O O O Si O O O O O O Si Si O Si O O O O O Si O O O O Si O O Hf O O O O O O O O O O O O O O Hf O Hf O Hf O O Hf O O O O O Hf Hf O Hf O O O O O Hf O Hf Hf Hf O Hf O Hf O Hf O O O O O O Hf Hf Hf O Hf O O O Hf Hf Hf O O O O Hf Hf O O O O P O O B O O P O B O O O O O O B P P O O B", "tags": "111001101011111101001001001001000101011101111011100000110100111010100101112111121122211222112212121121212222222112221212121211122212112121121112111111111111111111111111", "positions_angstrom": [[0.413, 2.204, 11.851], [9.94, 0.674, 16.214], [1.812, 4.134, 11.36], [1.158, 9.436, 7.549], [10.282, 9.322, 8.355], [6.866, 5.977, 12.893], [0.92, 7.424, 18.47], [3.871, 9.848, 6.863], [1.151, 0.814, 11.559], [7.702, 5.45, 6.814], [3.526, 0.376, 9.72], [4.058, 7.242, 11.06], [0.808, 6.385, 10.783], [1.014, 0.817, 16.39], [4.133, 8.138, 13.449], [8.094, 1.858, 12.607], [6.388, 6.367, 6.615], [0.095, 10.284, 12.123], [8.786, 3.986, 9.208], [4.925, 8.612, 6.693], [10.288, 4.362, 9.589], [4.45, 1.598, 9.184], [5.206, 7.167, 7.376], [8.151, 10.004, 11.316], [5.641, 7.363, 8.941], [8.546, 9.056, 5.775], [1.062, 3.474, 12.611], [4.771, 2.083, 7.671], [7.656, 3.997, 6.08], [1.172, 4.972, 10.143], [1.164, 9.407, 5.937], [3.706, 4.853, 8.271], [9.131, 0.048, 6.178], [4.755, 5.044, 9.545], [3.899, 6.18, 7.336], [7.935, 3.495, 10.498], [9.299, 10.493, 7.808], [7.256, 3.073, 11.916], [6.182, 0.049, 12.877], [10.448, 4.184, 13.491], [9.624, 7.906, 7.894], [9.604, 9.339, 11.303], [1.996, 8.086, 12.255], [7.776, 0.266, 12.74], [4.286, 0.151, 11.152], [0.422, 7.996, 5.529], [1.966, 0.706, 10.155], [6.498, 6.297, 11.29], [5.276, 6.448, 10.247], [3.931, 3.467, 7.439], [6.352, 2.299, 7.539], [4.395, 0.877, 6.628], [0.125, 0.099, 5.471], [2.744, 9.601, 5.678], [7.964, 1.847, 16.975], [1.759, 2.196, 20.115], [9.46, 7.758, 6.259], [9.737, 7.909, 11.956], [7.792, 2.586, 6.885], [8.871, 6.288, 6.039], [7.209, 4.378, 12.864], [5.747, 2.406, 11.726], [0.406, 6.459, 13.632], [8.246, 1.367, 5.896], [5.088, 1.025, 12.274], [8.867, 2.793, 8.097], [2.289, 0.602, 12.702], [2.251, 5.004, 8.97], [7.91, 5.144, 8.42], [0.629, 7.136, 12.205], [3.472, 9.816, 8.451], [10.388, 9.349, 9.907], [10.033, 0.401, 20.53], [4.671, 3.632, 16.461], [1.543, 9.453, 24.526], [5.522, 6.275, 13.756], [6.282, 4.028, 18.461], [1.262, 2.442, 16.774], [5.963, 6.026, 20.554], [6.786, 5.955, 24.528], [8.314, 2.778, 20.624], [10.027, 3.251, 18.419], [1.858, 7.703, 22.709], [9.601, 9.458, 24.476], [9.597, 5.962, 24.483], [8.554, 9.384, 20.877], [1.373, 0.776, 19.473], [5.638, 0.705, 24.097], [4.388, 4.212, 22.516], [8.23, 5.958, 23.006], [8.966, 8.189, 18.627], [4.879, 7.642, 20.338], [4.388, 0.705, 22.511], [7.114, 4.207, 22.713], [7.323, 2.221, 18.843], [7.112, 0.706, 22.712], [3.381, 5.852, 20.857], [4.344, 5.965, 24.474], [6.058, 0.644, 18.778], [9.336, 5.659, 18.821], [5.642, 4.207, 24.1], [4.908, 0.6, 20.483], [7.112, 7.707, 22.715], [4.982, 4.379, 20.49], [1.861, 0.705, 22.709], [9.64, 0.707, 22.522], [9.6, 2.456, 24.477], [6.787, 9.457, 24.529], [1.858, 4.209, 22.703], [2.976, 9.454, 22.993], [4.345, 9.458, 24.466], [1.967, 9.205, 18.987], [8.027, 8.388, 15.033], [0.395, 0.705, 24.104], [9.639, 4.209, 22.524], [5.638, 7.706, 24.101], [0.562, 9.126, 20.428], [0.396, 4.206, 24.104], [7.912, 9.956, 16.82], [0.393, 7.704, 24.107], [3.36, 7.64, 18.963], [1.542, 5.952, 24.527], [9.815, 8.12, 15.816], [1.543, 2.459, 24.52], [5.725, 2.478, 20.487], [3.195, 2.259, 20.831], [7.488, 9.459, 18.911], [2.978, 5.956, 22.995], [8.228, 9.457, 23.005], [4.345, 2.457, 24.465], [9.625, 4.328, 20.35], [6.786, 2.456, 24.524], [5.958, 9.35, 20.545], [9.925, 5.359, 15.51], [8.23, 2.456, 23.003], [2.192, 5.926, 19.131], [2.977, 2.458, 22.991], [3.358, 9.709, 20.518], [0.415, 2.506, 20.923], [9.64, 7.704, 22.523], [0.747, 5.734, 20.503], [9.724, 6.644, 17.065], [9.798, 7.379, 20.234], [4.387, 7.705, 22.513], [2.968, 5.87, 12.92], [7.962, 6.916, 13.596], [1.705, 10.164, 17.256], [0.869, 3.514, 17.792], [8.455, 10.012, 13.954], [2.117, 0.855, 15.113], [6.48, 6.938, 17.417], [2.217, 2.917, 13.684], [4.036, 4.805, 18.656], [3.317, 7.217, 12.47], [6.16, 7.84, 18.421], [10.388, 5.36, 14.26], [1.937, 3.369, 18.973], [4.242, 1.437, 13.706], [5.512, 5.981, 17.062], [8.74, 0.663, 19.1], [7.648, 6.93, 16.727], [1.199, 4.96, 17.423], [5.242, 7.578, 14.144], [2.723, 1.479, 13.866], [5.13, 4.538, 17.503], [5.952, 8.302, 14.994], [8.553, 5.953, 21.028], [8.573, 0.668, 16.654]]}, "structure_after_r2SCAN": {"cell_angstrom": [10.5, 10.5, 30.0], "elements": "O O O O Si Si O Si Si Si Si O O Si O O O O Si O O O Si O O O Si Si O Si Si Si Si O O O O Si O O O Si O Si O O O O Si O O O O O O Si Si O Si O O O O O Si O O O O Si O O Hf O O O O O O O O O O O O O O Hf O Hf O Hf O O Hf O O O O O Hf Hf O Hf O O O O O Hf O Hf Hf Hf O Hf O Hf O Hf O O O O O O Hf Hf Hf O Hf O O O Hf Hf Hf O O O O Hf Hf O O O O P O O B O O P O B O O O O O O B P P O O B", "tags": "111001101011111101001001001001000101011101111011100000110100111010100101112111121122211222112212121121212222222112221212121211122212112121121112111111111111111111111111", "positions_angstrom": [[0.41, 2.061, 11.742], [10.284, 0.365, 16.119], [1.816, 4.025, 11.342], [1.158, 9.436, 7.549], [10.282, 9.322, 8.355], [6.962, 5.849, 12.855], [1.367, 7.108, 18.348], [3.871, 9.848, 6.863], [1.179, 0.684, 11.498], [7.702, 5.45, 6.814], [3.563, 0.351, 9.704], [4.169, 7.235, 11.118], [0.955, 6.356, 10.801], [1.352, 0.477, 16.313], [4.267, 8.018, 13.549], [8.165, 1.735, 12.595], [6.388, 6.367, 6.615], [0.185, 10.148, 12.163], [8.786, 3.986, 9.208], [4.925, 8.612, 6.693], [10.28, 4.397, 9.598], [4.45, 1.598, 9.184], [5.206, 7.167, 7.376], [8.216, 9.856, 11.368], [5.641, 7.363, 8.941], [8.546, 9.056, 5.775], [1.037, 3.307, 12.542], [4.771, 2.083, 7.671], [7.656, 3.997, 6.08], [1.196, 4.926, 10.151], [1.164, 9.407, 5.937], [3.706, 4.853, 8.271], [9.131, 0.048, 6.178], [4.764, 5.037, 9.538], [3.899, 6.18, 7.336], [7.996, 3.437, 10.499], [9.299, 10.493, 7.808], [7.342, 2.96, 11.901], [6.23, -0.032, 12.872], [10.394, 4.024, 13.371], [9.624, 7.906, 7.894], [9.679, 9.218, 11.34], [2.119, 7.987, 12.374], [7.832, 0.146, 12.768], [4.363, 0.075, 11.1], [0.422, 7.996, 5.529], [1.992, 0.626, 10.103], [6.566, 6.193, 11.262], [5.327, 6.419, 10.244], [3.931, 3.467, 7.439], [6.352, 2.299, 7.539], [4.395, 0.877, 6.628], [0.125, 0.099, 5.471], [2.744, 9.601, 5.678], [8.348, 1.55, 16.91], [2.249, 1.87, 20.023], [9.46, 7.758, 6.259], [9.863, 7.8, 12.009], [7.792, 2.586, 6.885], [8.871, 6.288, 6.039], [7.272, 4.251, 12.858], [5.852, 2.301, 11.638], [0.559, 6.242, 13.612], [8.246, 1.367, 5.896], [5.177, 0.947, 12.206], [8.867, 2.793, 8.097], [2.378, 0.517, 12.581], [2.251, 5.004, 8.97], [7.91, 5.144, 8.42], [0.762, 7.035, 12.249], [3.472, 9.816, 8.451], [10.398, 9.298, 9.912], [10.514, 0.097, 20.425], [5.142, 3.324, 16.335], [2.067, 9.112, 24.436], [5.652, 6.156, 13.753], [6.718, 3.699, 18.366], [1.67, 2.08, 16.738], [6.424, 5.691, 20.468], [7.309, 5.613, 24.438], [8.83, 2.444, 20.554], [10.463, 2.936, 18.351], [2.381, 7.361, 22.619], [10.124, 9.116, 24.386], [10.121, 5.62, 24.393], [9.052, 9.071, 20.793], [1.884, 0.449, 19.376], [6.162, 0.364, 24.007], [4.912, 3.871, 22.426], [8.754, 5.617, 22.916], [9.4, 7.872, 18.551], [5.334, 7.316, 20.246], [4.911, 0.364, 22.421], [7.637, 3.866, 22.623], [7.787, 1.913, 18.789], [7.636, 0.365, 22.622], [3.857, 5.509, 20.749], [4.867, 5.624, 24.384], [6.543, 0.322, 18.722], [9.846, 5.361, 18.731], [6.166, 3.865, 24.01], [5.381, 0.272, 20.398], [7.636, 7.365, 22.625], [5.448, 4.048, 20.384], [2.385, 0.364, 22.619], [10.164, 0.365, 22.432], [10.123, 2.115, 24.387], [7.31, 9.115, 24.438], [2.382, 3.867, 22.613], [3.499, 9.113, 22.902], [4.868, 9.116, 24.376], [2.424, 8.868, 18.874], [8.252, 8.187, 15.011], [0.919, 0.363, 24.014], [10.163, 3.867, 22.434], [6.161, 7.364, 24.011], [1.036, 8.806, 20.313], [0.92, 3.864, 24.014], [8.268, 9.66, 16.786], [0.917, 7.362, 24.017], [3.808, 7.296, 18.867], [2.066, 5.61, 24.437], [10.095, 7.875, 15.674], [2.066, 2.117, 24.43], [6.226, 2.147, 20.43], [3.692, 1.938, 20.726], [7.933, 9.147, 18.873], [3.502, 5.615, 22.905], [8.752, 9.115, 22.915], [4.869, 2.116, 24.375], [10.129, 4.014, 20.262], [7.31, 2.115, 24.434], [6.433, 9.026, 20.5], [10.172, 5.08, 15.496], [8.754, 2.115, 22.913], [2.646, 5.596, 19.008], [3.501, 2.116, 22.9], [3.847, 9.345, 20.432], [0.919, 2.156, 20.857], [10.164, 7.362, 22.432], [1.238, 5.428, 20.418], [10.091, 6.444, 16.981], [10.279, 7.053, 20.138], [4.911, 7.363, 22.423], [3.134, 5.753, 12.91], [8.096, 6.758, 13.538], [2.052, 9.812, 17.15], [1.301, 3.196, 17.709], [8.507, 9.891, 13.986], [2.367, 0.573, 14.993], [6.859, 6.643, 17.363], [2.135, 2.733, 13.684], [4.467, 4.44, 18.546], [3.45, 7.129, 12.532], [6.578, 7.525, 18.389], [10.501, 5.146, 14.207], [2.364, 3.068, 18.903], [4.308, 1.448, 13.579], [5.92, 5.672, 17.01], [9.21, 0.342, 19.007], [8.007, 6.681, 16.652], [1.667, 4.609, 17.289], [5.405, 7.444, 14.19], [2.801, 1.351, 13.764], [5.571, 4.21, 17.403], [6.156, 8.124, 15.049], [9.05, 5.619, 20.935], [8.934, 0.368, 16.584]]}, "run_times": ["melt and quench of 2 cells with the learned potential PET-MAD, 64 runs (168 atoms): 2,124 to 6,098 s each on 4 vCPUs (AMD EPYC, Intel Xeon).", "r²SCAN relaxation, 128 runs (168 atoms): 118 to 1,279 s each on 16 vCPUs (AMD EPYC, Intel Xeon).", "HSE06 single point, 4 runs (168 atoms): 417 to 1,063 s each on 16 vCPUs (AMD EPYC, Intel Xeon)."]}